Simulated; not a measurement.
{"formula": "KSbF5", "space_group": "Cm", "property": "Bader charges", "method": {"name": "r²SCAN, with Bader's analysis of the density", "program": "our DFT code", "known_error": "In our tests on over 100 crystals, our DFT code's and VASP's mean charges of an element differed by 0.01 e in the median, and by about 0.3 e at most, in perchlorates, where our DFT code's match a calculation with all the electrons."}, "notes": ["Sites are numbered by element in the order of the structure's list, and are given only where an element's atoms differ by 0.05 e or more.", "A Bader charge is not an oxidation state: in a salt it's usually smaller, and in an alloy it also counts how the atoms share the space.", "Our own script averages the atoms' charges, and gives any maximum of the density on a bond between two like atoms of a non-metal or metalloid to those atoms.", "The values leave out spin–orbit coupling.", "The remaining notes are on the crystal's structure and ground state.", "The gap of a halide in r²SCAN is typically 25 to 35% too narrow, by our tests."], "caution": "The crystal's structure or ground state is in some doubt; see the notes after the results.", "values": {"mean_charges_e": {"K": 0.92, "Sb": 2.79, "F": -0.74}, "charges_of_unlike_sites_e": {"Sb1": 2.18, "Sb2": 3.4, "F1": -0.73, "F2": -0.75, "F3": -0.73, "F4": -0.72, "F5": -0.74, "F6": -0.72, "F7": -0.79}, "mean_basin_volumes_Å3": {"K": 20.5, "Sb": 15.3, "F": 17.1}}, "structure": {"cell": {"a": 7.554, "b": 7.292, "c": 9.174, "beta": 104.34}, "sites": [["K", "2a", 0, 0, 0], ["K", "2a", -0.0528, 0, 0.5523], ["Sb", "2a", 0.4546, 0, 0.7417], ["Sb", "2a", 0.4865, 0, 0.2815], ["F", "2a", 0.2461, 0, 0.3098], ["F", "2a", 0.2297, 0, 0.8063], ["F", "2a", 0.619, 0, 0.9381], ["F", "2a", 0.7316, 0, 0.2662], ["F", "4b", 0.0568, 0.3182, 0.4351], ["F", "4b", 0.4162, 0.1849, 0.1348], ["F", "4b", 0.4176, 0.2761, 0.7667]], "relaxed_in": "r²SCAN", "starting_structure": "a calculated one from the Alexandria database"}, "ground_state": {"method": "r²SCAN", "program": "our DFT code", "energy_above_hull_meV_per_atom": 39, "magnetic_order": "none"}, "notes_on_the_results": {"notes": ["The remaining notes are on the crystal's structure and ground state.", "The crystal's relaxation moved far from the starting structure."]}, "run_times": {"this_property": ["Our DFT code, r²SCAN single point with Bader charges (14 atoms, 192 k-points): 12 s on 16 vCPUs (Intel Xeon)."]}}